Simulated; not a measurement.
{"formula": "Tl3UGe2Se6", "space_group": "C2/m", "property": "Bader charges", "method": {"name": "r²SCAN+rVV10, with Bader's analysis of the density", "program": "our DFT code", "known_error": "In our tests on over 100 crystals, our DFT code's and VASP's mean charges of an element differed by 0.01 e in the median, and by about 0.3 e at most, in perchlorates, where our DFT code's match a calculation with all the electrons."}, "notes": ["A Bader charge is not an oxidation state: in a salt it's usually smaller, and in an alloy it also counts how the atoms share the space.", "Our own script averages the atoms' charges, and gives any maximum of the density on a bond between two like atoms of a non-metal or metalloid to those atoms.", "The values leave out spin–orbit coupling.", "The remaining notes are on the crystal's structure and ground state.", "A partly filled 5f shell has several states in r²SCAN, and a calculation can end in one that is up to 0.1 eV per atom above the lowest, with another gap and another ranking of the magnetic orders.", "The ground state's moments on uranium are the spins alone, without the orbital moments that spin–orbit coupling brings. The real moments on uranium, and their order, may be quite different, or they may vanish.", "r²SCAN puts the filled 5f levels of uranium too high and the empty ones too low, so the real gap may be much wider than r²SCAN's.", "r²SCAN+rVV10 can choose the wrong magnetic order, or give one to a crystal that really has none."], "structure": {"cell": {"a": 7.117, "b": 12.301, "c": 7.85, "beta": 107.43}, "sites": [["Tl", "2a", 0, 0, 0], ["Tl", "4g", 0, 0.3309, 0], ["U", "2d", 0, 0.5, 0.5], ["Ge", "4h", 0, 0.1675, 0.5], ["Se", "4i", 0.2429, 0, 0.7033], ["Se", "8j", 0.2284, 0.3367, 0.6981]], "relaxed_in": "r²SCAN+rVV10", "starting_structure": "a calculated one from the Alexandria database"}, "values": {"mean_charges_e": {"Tl": 0.54, "U": 1.94, "Ge": 0.77, "Se": -0.85}, "mean_basin_volumes_Å3": {"Tl": 30.2, "U": 20.0, "Ge": 18.4, "Se": 30.1}}, "ground_state": {"method": "r²SCAN+rVV10", "program": "our DFT code", "energy_above_hull_meV_per_atom": 29, "magnetic_order": "antiferromagnetic"}, "run_times": {"this_property": ["Our DFT code, r²SCAN+rVV10 single point with Bader charges (24 atoms, 81 k-points, spin-polarised): 4.3 min on 16 vCPUs (Intel Xeon)."]}}